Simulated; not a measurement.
{"formula": "Cr4GeTe8", "space_group": "F-43m", "property": "Bader charges", "method": {"name": "r²SCAN+rVV10, with Bader's analysis of the density", "program": "our DFT code", "known_error": "In our tests on over 100 crystals, our DFT code's and VASP's mean charges of an element differed by 0.01 e in the median, and by about 0.3 e at most, in perchlorates, where our DFT code's match a calculation with all the electrons."}, "notes": ["Sites are numbered by element in the order of the structure's list, and are given only where an element's atoms differ by 0.05 e or more.", "A Bader charge is not an oxidation state: in a salt it's usually smaller, and in an alloy it also counts how the atoms share the space.", "Our own script averages the atoms' charges, and gives any maximum of the density on a bond between two like atoms of a non-metal or metalloid to those atoms.", "Electrons between the atoms, as in an electride, count as an atom's unless the density has a maximum there.", "The values leave out spin–orbit coupling.", "The remaining notes are on the crystal's structure and ground state.", "r²SCAN+rVV10 can give a metal moments that are too large, or that the real one lacks, and can choose the wrong order."], "structure": {"cell": {"a": 11.289}, "sites": [["Cr", "16e", 0.3823, 0.3823, 0.3823], ["Ge", "4a", 0, 0, 0], ["Te", "16e", 0.1371, 0.1371, 0.1371], ["Te", "16e", 0.6199, 0.6199, 0.6199]], "relaxed_in": "r²SCAN+rVV10", "starting_structure": "a calculated one, made by putting other elements into a structure from the Materials Project or the Crystallography Open Database and relaxing it with the learned potential PET-OMat"}, "values": {"mean_charges_e": {"Cr": 0.98, "Ge": 0.4, "Te": -0.54}, "charges_of_unlike_sites_e": {"Te1": -0.5, "Te2": -0.58}, "mean_basin_volumes_Å3": {"Cr": 12.2, "Ge": 22.8, "Te": 36.0}}, "ground_state": {"method": "r²SCAN+rVV10", "program": "our DFT code", "energy_above_hull_meV_per_atom": 39, "magnetic_order": "ferromagnetic"}, "notes_on_the_results": {"notes": ["The remaining notes are on the crystal's structure and ground state.", "The crystal's relaxation began in space group Imm2 with 13 atoms in the primitive cell, and ended within 0.03 Å of the higher symmetry of space group F-43m.", "Spin–orbit coupling takes the ground state's density of states at the Fermi level from 0.27 to 0.20 per eV per atom."]}, "run_times": {"this_property": ["Our DFT code, r²SCAN+rVV10 single point with Bader charges (13 atoms, 384 k-points, spin-polarised): 1.7 min on 16 vCPUs (AMD EPYC)."]}}